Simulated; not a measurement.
{"formula": "Li3CeSc2Te6", "space_group": "C2/m", "property": "band gap", "method": {"name": "HSE06, without phonons or spin–orbit coupling", "program": "dft", "known_error": "We have no test on such magnets, and in our tests on 44 magnetic insulators of 3d metals HSE06 missed the measured gap by 0.7 eV on average."}, "notes": ["Whether the gap is direct is judged in the zone of the magnetic cell, which is twice as large as the crystal's primitive cell and folds its bands.", "Spin–orbit coupling, which is left out, splits a partly filled f shell, and may change this gap markedly.", "The remaining notes are on the crystal's structure and ground state.", "r²SCAN leaves the 4f electron of trivalent Ce at the Fermi level, which can make an insulator a metal. A partly filled 4f shell has several states in r²SCAN, and a calculation can end in one that is up to 0.1 eV per atom above the lowest.", "r²SCAN+rVV10 can choose the wrong magnetic order, or give one to a crystal that really has none."], "caution": "The crystal's structure or ground state is in some doubt; see the notes after the results.", "structure": {"cell": {"a": 7.391, "b": 12.81, "c": 7.379, "beta": 109.61}, "sites": [["Li", "2a", 0, 0, 0], ["Li", "4g", 0, 0.3377, 0], ["Ce", "2d", 0, 0.5, 0.5], ["Sc", "4h", 0, 0.1674, 0.5], ["Te", "4i", 0.2293, 0, 0.7506], ["Te", "8j", 0.2392, 0.1772, 0.2507]], "relaxed_in": "r²SCAN+rVV10", "starting_structure": "a calculated one from the Alexandria database"}, "values": {"band_gap_eV": 1.47, "gap_type": "direct", "least_direct_gap_eV": 1.47, "band_gap_with_spin_orbit_eV": null}, "ground_state": {"method": "r²SCAN+rVV10", "program": "dft", "energy_above_hull_meV_per_atom": 28, "band_gap_eV": 0.54, "band_gap_with_spin_orbit_eV": 0.48, "magnetic_order": "antiferromagnetic", "kind_of_order_is_decided_in_this_method": false}, "notes_on_the_results": {"notes": ["HSE06 with spin–orbit coupling isn't set up here for magnets. The change that the coupling makes in r²SCAN+rVV10 would leave a gap of 1.41 eV, but what it does to this partly filled shell there needn't hold in HSE06.", "The remaining notes are on the crystal's structure and ground state.", "The magnetic order is undecided, since the lowest states are too close to rank with confidence."]}, "run_times": {"this_property": ["HSE06 single point with band energies, with its SCF unconverged (24 atoms, 12 k-points, bands at 7 k-points, spin-polarised): 4.3 min on 32 vCPUs (Intel Xeon).", "HSE06 single point with band energies (24 atoms, 12 k-points, bands at 7 k-points, spin-polarised): 24 min on 32 vCPUs (Intel Xeon).", "Together these used 15 vCPU-hours."]}}